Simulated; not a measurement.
{"formula": "Sc4Pt", "space_group": "I4/m", "property": "a calculation that gave no result", "of": {"calculation": "magnetocrystalline anisotropy", "settings": {"functional": "r2SCAN", "self-consistent": false}}, "method": {"name": "magnetocrystalline anisotropy, for the crystal as relaxed in r²SCAN", "program": "dft"}, "caution": "The crystal's structure or ground state is in some doubt; see the notes after the results.", "structure": {"cell": {"a": 8.059, "c": 3.377}, "sites": [["Sc", "8h", 0.2332, 0.4208, 0], ["Pt", "2a", 0, 0, 0]], "relaxed_in": "r²SCAN", "starting_structure": "a calculated one from the Alexandria database"}, "ground_state": {"method": "r²SCAN", "program": "dft", "energy_above_hull_meV_per_atom": 77, "magnetic_order": "antiferromagnetic"}, "notes_on_the_results": {"notes": ["The anisotropy is not settled, since the spins' response to spin–orbit coupling could not be solved.", "The remaining notes are on the crystal's structure and ground state.", "DFT often gives a metal weak moments that the real one lacks, so this one's may not be real."]}, "run_times": {"this_calculation": ["r²SCAN single point with force-theorem magnetic anisotropy, stopped by an error, 2 runs (10 atoms, 216 k-points, spin-polarised): 51 s to 2.2 min each on 16 vCPUs."]}}